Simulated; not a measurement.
{"formula": "Sr5Fe4MoO15", "space_group": "C2/m", "property": "Bader charges", "method": {"name": "r²SCAN+U (U = 2.5 eV on Fe and 2.7 eV on Mo), with Bader's analysis of the density", "program": "our DFT code", "known_error": "In our tests on over 100 crystals, our DFT code's and VASP's mean charges of an element differed by 0.01 e in the median, and by about 0.3 e at most, in perchlorates, where our DFT code's match a calculation with all the electrons."}, "notes": ["Sites are numbered by element in the order of the structure's list, and are given only where an element's atoms differ by 0.05 e or more.", "A range is over the atoms of one site, which the magnetic order or its distortion makes unlike.", "A Bader charge is not an oxidation state: in a salt it's usually smaller, and in an alloy it also counts how the atoms share the space.", "Our own script averages the atoms' charges, and gives any maximum of the density on a bond between two like atoms of a non-metal or metalloid to those atoms.", "The remaining notes are on the crystal's structure and ground state.", "In our tests on oxides, the gap in r²SCAN with a U missed measured ones by 0.5 eV on average, and was about as often too wide as too narrow.", "r²SCAN+U can choose the wrong magnetic order, or give one to a crystal that really has none."], "caution": "The crystal's structure or ground state is in some doubt; see the notes after the results.", "structure": {"cell": {"a": 16.565, "b": 5.518, "c": 6.771, "beta": 105.74}, "sites": [["Sr", "2a", 0, 0, 0], ["Sr", "4i", 0.2039, 0, 0.8058], ["Sr", "4i", 0.3946, 0, 0.6026], ["Fe", "4i", 0.2032, 0, 0.2982], ["Fe", "4i", 0.3985, 0, 0.0901], ["Mo", "2c", 0, 0, 0.5], ["O", "2b", 0, 0.5, 0], ["O", "4f", 0.25, 0.25, 0.5], ["O", "4i", 0.0987, 0, 0.4086], ["O", "4i", 0.304, 0, 0.1988], ["O", "8j", 0.0469, 0.2447, 0.6961], ["O", "8j", 0.1495, 0.2461, 0.1025]], "relaxed_in": "r²SCAN+U (U = 2.5 eV on Fe and 2.7 eV on Mo)", "starting_structure": "a calculated one from the Materials Project"}, "values": {"mean_charges_e": {"Sr": 1.64, "Fe": 1.94, "Mo": 2.89, "O": -1.26}, "charges_of_unlike_sites_e": {"O1": -1.25, "O2": -1.27, "O3": -1.25, "O4": {"from": -1.31, "to": -1.21}, "O5": -1.25, "O6": {"from": -1.3, "to": -1.23}}, "mean_basin_volumes_Å3": {"Sr": 15.5, "Fe": 7.0, "Mo": 8.1, "O": 12.3}}, "ground_state": {"method": "r²SCAN+U", "program": "our DFT code", "energy_above_hull_meV_per_atom": 11, "magnetic_order": "ferrimagnetic", "kind_of_order_is_decided_in_this_method": false}, "notes_on_the_results": {"notes": ["The remaining notes are on the crystal's structure and ground state.", "The magnetic order is undecided, since the lowest states are too close to rank with confidence.", "In its magnetic order, a distortion shifts atoms by up to 0.08 Å, which is averaged out in the structure that is given."]}, "run_times": {"this_property": ["Our DFT code, r²SCAN+U single point with Bader charges (25 atoms, 147 k-points, spin-polarised): 77 s on 16 vCPUs (AMD EPYC)."]}}